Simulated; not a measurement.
{"material": "Pm-3m YZn(111) on Fm-3m Cu(111)", "family": "joints between two conductors", "design": {"substrate": "Cu", "film": "YZn", "fit": 1}, "method": "One abrupt interface between two stoichiometric slabs in vacuum, at 0 K, with the film strained to the substrate. Indices are on the axes of each space group's standard setting. Each crystal was relaxed beforehand in r²SCAN+rVV10 in VASP. The learned potential PET-MAD ranked its faces and endings, and with D3 chose the arrangement, and but for magnetic metals and some other magnets set the film's thinning and inner displacements and each slab's far face, which DFT holds as they are. r²SCAN+rVV10 in our DFT code (PAW, 480 eV, dipole correction) relaxed up to 6 Å on each side of the interface, and the same atoms of each slab alone, for up to three pairs of endings. The values are those of the pair with the highest work of separation less the cost of its two cuts, which is the potential's less what the bare slabs gain in DFT.", "check_against_measurements": {"summary": "The works were compared with published values for 30 pairs. The 6 pairs of solid elements, whose values rest on estimated surface energies, were 0.27 J/m² off (root mean square), but the 24 of a metal on a carbide, nitride or boride, mostly measured as liquid drops and then raised by 28% (the median by which the solid metals' calculated surface energies exceed their liquids' measured surface tensions), were 1.3 J/m² too high on average, and their differences hardly beat predicting none (1.15 against 1.26 J/m²). The work functions of 41 faces, nearly all of elements, were 0.31 eV off, and 0.11 eV too low on average. Works between other compounds, and the distance, are unchecked. About a fifth of the library was added after this comparison: most of its magnets, ordered alloys and semimetals, every crystal of over 24 atoms, and those with Pr, Nd or a noble gas.", "properties": {"work of separation": {"bar": "missed, with an error in a change of 1.18 J/m², against a bar of 0.45 and 1.44 for predicting no change", "least_change_taken_as_resolved": "1.45 J/m²"}, "contact potential": {"bar": "missed, with an error in a change of 0.41 eV, against a bar of 0.30 and 0.82 for predicting no change", "least_change_taken_as_resolved": "0.45 eV"}}}, "warnings": ["Nothing tests how far the two crystals would react in time, or whether this interface could be grown. Other faces, endings or oxygen contents can give very different values."], "substrate": {"formula": "Cu", "space_group": "Fm-3m", "lattice_lengths_A": [3.569, 3.569, 3.569], "face": "(111)", "cells_in_the_ending": 1, "outer_planes_before_relaxing": "Cu, Cu at 2.1 Å", "bare_work_function_eV": 4.93}, "film": {"formula": "YZn", "space_group": "Pm-3m", "lattice_lengths_A": [3.553, 3.553, 3.553], "face": "(111)", "cells_in_the_ending": 1, "outer_planes_before_relaxing": "Zn, Y at 1.0 Å, Zn at 2.1 Å", "on_the_relaxed_bare_face": "each element's outermost atom lies at a depth of 0.0 Å for Zn and 0.7 Å for Y", "note": "The lattice lengths are the unstrained crystal's, and the bare levels the strained film's.", "bare_work_function_eV": 3.76}, "fit": "1 cell of YZn(111) on 4 of Cu(111), with [1-10] along [10-1], in 22.1 Å² and 36 atoms; the film is strained by +0.5% and +0.5% in the plane and −0.2% along its normal", "values": {"work_of_separation_J_per_m2": 2.9, "shortest_distance_across_A": 2.44, "contact_potential_eV": -1.16}, "standard_errors": {}, "definitions": {"work_of_separation_J_per_m2": "The energy to part the interface into two relaxed slabs, with the film still strained.", "shortest_distance_across_A": "The shortest distance between an atom of the substrate and one of the film.", "contact_potential_eV": "The film's work function less the substrate's, on the bare faces that join."}, "search": ["the learned potential PET-MAD, with D3's dispersion, relaxed 32 placings of 2 pairs of endings, and has a work of separation of 2.93 J/m² for this one", "YZn ends, before relaxing and in one cell of its face, in Zn, Y at 1.0 Å, Zn at 2.1 Å"], "other_endings": ["in the same DFT with YZn ending in Y, Zn at 1.0 Å, Y at 2.1 Å, which ranks 0.43 J/m² behind: contact potential −2.34 eV and work of separation 2.47 J/m², with a bare work function of 2.59 eV for YZn and Y–Cu nearest across (its joined cell's furthest atom, of Cu, moved 0.39 Å)"], "bonding": "shortest distance across 2.44 Å (Zn–Cu, the film's atom first); contacts within 1.17 times their covalent radii and 0.7 Å of both atoms' shortest: Zn–Cu 13.6 per nm² at 2.44–2.45 Å, Y–Cu 27.2 per nm² at 2.95–3.60 Å", "structure": {"cell_A": [[5.048, 0.0, 0.0], [-2.524, 4.372, 0.0], [0.0, 0.0, 36.0]], "symbols": "Cu Cu Cu Cu Cu Cu Cu Cu Cu Cu Cu Cu Cu Cu Cu Cu Cu Cu Cu Cu Cu Cu Cu Cu Y Zn Y Zn Y Zn Y Zn Y Zn Y Zn", "substrate_atoms": 24, "positions_from_the_learned_potential_A": [[1.26, 0.72, 6.54], [-0.0, 1.45, 8.57], [0.0, 0.0, 10.6], [1.26, 0.73, 12.62], [0.0, 1.44, 14.68], [0.01, 0.01, 17.11], [0.0, 2.91, 6.54], [-1.26, 3.64, 8.57], [-1.26, 2.19, 10.6], [0.0, 2.92, 12.65], [-1.28, 3.66, 14.69], [-1.25, 2.2, 16.66], [3.79, 0.72, 6.54], [2.52, 1.45, 8.57], [2.53, 0.0, 10.6], [3.79, 0.73, 12.62], [2.53, 1.46, 14.62], [2.53, 0.01, 16.66], [2.52, 2.91, 6.54], [1.26, 3.64, 8.57], [1.27, 2.19, 10.6], [2.53, 2.92, 12.62], [1.29, 3.66, 14.68], [1.27, 2.2, 16.66], [0.01, 0.01, 29.46], [0.01, 2.92, 28.6], [2.54, 1.46, 27.54], [0.01, 0.01, 26.52], [0.01, 2.92, 25.48], [2.54, 1.46, 24.48], [0.01, 0.0, 23.45], [0.01, 2.92, 22.39], [2.54, 1.46, 21.49], [0.02, 0.01, 20.28], [0.02, 2.92, 19.2], [2.53, 1.46, 18.64]], "relaxed_positions_A": [[1.26, 0.72, 6.54], [-0.0, 1.45, 8.57], [0.0, 0.0, 10.6], [1.27, 0.72, 12.64], [0.03, 1.43, 14.71], [0.04, -0.01, 17.17], [0.0, 2.91, 6.54], [-1.26, 3.64, 8.57], [-1.26, 2.19, 10.6], [0.01, 2.91, 12.66], [-1.26, 3.65, 14.72], [-1.22, 2.17, 16.7], [3.79, 0.72, 6.54], [2.52, 1.45, 8.57], [2.53, 0.0, 10.6], [3.8, 0.72, 12.64], [2.55, 1.45, 14.65], [2.57, -0.02, 16.7], [2.52, 2.91, 6.54], [1.26, 3.64, 8.57], [1.27, 2.19, 10.6], [2.54, 2.92, 12.64], [1.31, 3.65, 14.71], [1.29, 2.18, 16.68], [0.0, 0.01, 29.49], [0.0, 2.92, 28.62], [2.53, 1.47, 27.57], [0.01, 0.01, 26.55], [0.0, 2.92, 25.51], [2.53, 1.47, 24.5], [0.01, 0.0, 23.47], [0.03, 2.91, 22.45], [2.54, 1.46, 21.52], [0.04, -0.01, 20.27], [0.03, 2.91, 19.27], [2.54, 1.46, 18.66]], "largest_force_eV_per_A": 0.02}, "run_times": ["structure search with the learned potential PET-MAD and D3 (36 atoms): 88 s on 16 vCPUs (AMD EPYC).", "r²SCAN+rVV10 relaxation of a slab in our DFT code, 5 runs (12 to 36 atoms): 16 to 68 s each on 16 vCPUs (AMD EPYC).", "r²SCAN+rVV10 single point of a slab in our DFT code, 5 runs (12 to 36 atoms): 12 to 70 s each on 16 vCPUs (AMD EPYC)."]}